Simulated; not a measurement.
{"formula": "Li2Ni3O6", "space_group": "P-1", "property": "orbital make-up of the electronic states", "method": {"name": "r²SCAN+U (U = 2.4 eV on Ni), with Löwdin's projections of the states", "program": "our DFT code", "known_error": "In our tests on eleven compounds of Cr to Ni, VASP's U, which acts on other orbitals than our DFT code's, gave the d states 1 to 9 points more of the valence edge, in one made the lowest empty state another band's, and moved the d states' centre up by up to 0.4 eV and the anion's p down by up to 0.6 in the five where those were compared, while another choice of orbitals often changes a share by 10 to 60% of itself."}, "notes": ["Our DFT code projects the states on free atoms' orbitals, made orthogonal by Löwdin's method, and our own script averages over energy, so counts and shares are approximate.", "A shell's centre is the mean energy of the middle 80% of its filled states, over all its element's atoms, and its marks are the means around their 10% and 90% points. Its count includes its share of the bonds, so a formally empty shell has one too.", "What a shell has below the lowest energy that is counted, as in the 2s bands of N, O and F, is left out, so its count can be short.", "Energies are from the valence-band top, and states are counted down to −12 eV. A shell may have gaps between its marks, so its centre is a mean and needn't be a level. Weight in a distant band can pull a mark far out, and the centre too.", "The U lowers the filled states of the shell that it acts on and raises the empty ones, so these figures depend on its size.", "The shares of the highest filled and the lowest empty state are means over any states that are degenerate with them. Those within 0.3 eV can differ, since a flatter band nearby can outweigh that state.", "The rest of the states lies in shells that aren't named, such as most elements' outer s, or in no orbital, as between the atoms. Most metals' empty p shells aren't projected on, so their neighbours' counts and shares take in part of that weight.", "The remaining notes are on the crystal's structure and ground state.", "In our tests on oxides, the gap in r²SCAN with a U missed measured ones by 0.5 eV on average, and was about as often too wide as too narrow.", "r²SCAN+U can choose the wrong magnetic order, or give one to a crystal that really has none."], "caution": "The crystal's structure or ground state is in some doubt; see the notes after the results.", "values": {"filled_shells": {"Ni 3d": {"electrons_per_atom": 8.0, "centre_eV": -3.95, "lower_mark_eV": -6.3, "upper_mark_eV": -1.7}, "O 2p": {"electrons_per_atom": 5.0, "centre_eV": -3.61, "lower_mark_eV": -6.3, "upper_mark_eV": -1.3}}, "shares_within_0.3_eV_of_the_valence_band_top_percent": {"O 2p": 69, "Ni 3d": 29, "the rest": 2}, "shares_within_0.3_eV_of_the_conduction_band_bottom_percent": {"Ni 3d": 48, "O 2p": 47, "the rest": 6}, "shares_of_the_highest_filled_state_percent": {"O 2p": 70, "Ni 3d": 28, "the rest": 2}, "shares_of_the_lowest_empty_state_percent": {"Ni 3d": 52, "O 2p": 40, "the rest": 7}}, "structure": {"cell": {"a": 2.842, "b": 5.752, "c": 6.516, "alpha": 73.82, "beta": 78.35, "gamma": 87.56}, "sites": [["Li", "2i", 0.3376, 0.1972, 0.3032], ["Ni", "1a", 0, 0, 0], ["Ni", "2i", 0.3412, 0.6686, 0.3314], ["O", "2i", 0.1115, 0.082, 0.6963], ["O", "2i", 0.2064, 0.5776, 0.638], ["O", "2i", 0.4925, 0.2185, 0.9793]], "relaxed_in": "r²SCAN+U (U = 2.4 eV on Ni)", "starting_structure": "a calculated one from the Materials Project"}, "ground_state": {"method": "r²SCAN+U", "program": "our DFT code", "energy_above_hull_meV_per_atom": 34, "magnetic_order": "antiferromagnetic"}, "notes_on_the_results": {"notes": ["The remaining notes are on the crystal's structure and ground state.", "The electrons with a U may settle in several states, and this is the lowest that a search found in this cell."]}, "run_times": {"this_property": ["Our DFT code, r²SCAN+U single point with density of states (22 atoms, 180 k-points, 900-point k-mesh for the density of states, spin-polarised): 4.6 min on 16 vCPUs (Intel Xeon)."]}}